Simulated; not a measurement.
{"material": "amorphous SiO₂/largely crystalline HfO₂ with an oxide layer of 75% B and 25% Sn", "family": "dipole layers between amorphous silica and largely crystalline hafnia", "design": {"dopant": "Sn", "codopant": "B", "share": 75}, "added_cations_1e14_per_cm2": {"B": 5.44, "Sn": 1.81}, "method": "Learned potentials made this structure. NEP89 quenched the two films, and PET-MAD relaxed them, and then, with every mass set to 25 u, melted the middle of the stack at 5000 K, held it at 3200 K for 4.5 ps, cooled it to 1400 K in 9 ps and then to 100 K, and relaxed it. r²SCAN at 500 eV (PAW, Γ point, dipole correction) then relaxed it for up to 12 steps, towards 0.12 eV/Å. Atoms tagged 0 stayed where the potentials put them, and those tagged 2 moved as one body. The undoped stacks' and crystalline oxides' values were calculated beforehand in the DFT code, with the same PAW files. A threshold shift is the vacuum step of a blank, which is the same stack with a layer of HfO₂, less this stack's.", "check_against_measurements": "This method missed its check: for six elements, differences between mean shifts were 0.32 V off, where 0.25 was allowed and predicting no change gives 0.44. That supports a large change's direction, and not its size. The other quantities are unchecked. No measured shift was compared for B. No measured shift was compared for Sn.", "limits": "There is no silicon channel, gate metal or fixed charge, and the layer was put at the interface by hand. The potentials have no explicit long-range electrostatics. PET-MAD's energies favour large dipoles more than r²SCAN's do, so it probably exaggerates differences between layers. The slab's free faces can set its gap. The melt's height is fixed by an assumed volume for each oxide, which the added thickness mostly repeats.", "note": "This is one small glass. Its step scatters from glass to glass by 0.6 to 1.2 V, depending on the layer, so only the mean of many is a prediction. A state's shares are as the DFT code divides it among the atoms, and another division would give other shares.", "zero_of_the_shifts": "The blank only adds HfO₂ to HfO₂, which should shift nothing, yet its vacuum step lies 0.26 ± 0.05 V from that of the stack with no layer, for an unknown cause. So the zero of these shifts is unsure by about that much, and those from the blank were mostly more negative than the measured ones. This layer's mean shift is negative from the blank and positive from the stack with no layer, so the calculation doesn't show which way it moves a threshold.", "threshold_shift_of_all_cells_V": {"mean": -0.013, "standard_error": 0.08, "cells": 111, "mean_from_the_stack_with_no_layer": 0.24}, "r2SCAN": {"vacuum_step_hafnia_less_silica_eV": -1.983, "slab_gap_eV": 0.884, "highest_filled_state_shares": {"O": 0.95, "Si": 0.02, "Hf": 0.0, "B": 0.0, "Sn": 0.02}, "lowest_empty_state_shares": {"O": 0.56, "Si": 0.01, "Hf": 0.03, "B": 0.0, "Sn": 0.4}, "threshold_shift_V": 0.125, "largest_force_left_eV_per_angstrom": 0.742, "dopants": {"B": {"effective_coordination_number": 3.14, "oxygen_bond_angstrom": 1.388, "share_of_its_oxygens_on_Si": 0.06, "share_of_its_oxygens_on_Hf": 0.71}, "Sn": {"effective_coordination_number": 3.82, "oxygen_bond_angstrom": 1.987, "share_of_its_oxygens_on_Si": 0.25, "share_of_its_oxygens_on_Hf": 0.5}}, "Si_O_Si_bridges": 46, "oxygens_on_one_Si": 4, "O_O_bonds": 0}, "structure_from_the_learned_potentials": {"cell_angstrom": [10.5, 10.5, 29.0], "elements": "O O Si O Si O O O O O Si Si O O O O O O O Si O O Si O O O O O Si O O O O Si O Si O Si O O Si O O O Si O O O Si O Si Si Si Si Si O O O O O O O O O Si Si Si Si O Si O Si Hf O O O Hf Hf O O O O O O Hf Hf O O O O O O O O O O O O O O O Hf Hf O O Hf Hf O O Hf Hf O O O Hf O O Hf Hf Hf O Hf O O O O O Hf O O Hf Hf O Hf O O O O Hf Hf O O Hf Hf O B O O B O O O B B O O O Sn O O O Sn O B B", "tags": "000100110111100000111011001101010000010101100100101111111100111110000000112212212121222121111221222222112111122221221122112121122211211112121112111111111111111111111", "positions_angstrom": [[3.497, 2.172, 6.414], [4.709, 10.22, 8.741], [0.591, 2.062, 8.776], [7.485, 2.585, 9.401], [2.102, 1.363, 6.424], [1.678, 7.81, 5.316], [0.67, 2.16, 10.365], [4.165, 4.495, 13.124], [9.574, 1.588, 8.432], [8.689, 0.47, 10.596], [6.93, 4.0, 9.88], [9.45, 5.23, 11.48], [5.621, 3.791, 10.807], [1.025, 2.388, 5.758], [9.637, 4.157, 6.507], [4.038, 8.484, 5.968], [7.383, 0.137, 8.383], [5.687, 0.768, 6.574], [4.805, 8.107, 10.932], [4.895, 4.932, 11.739], [10.308, 5.952, 10.296], [10.448, 8.305, 9.049], [4.636, 1.01, 9.772], [8.116, 4.672, 10.747], [1.365, 6.654, 7.696], [8.922, 6.267, 8.127], [8.345, 7.719, 10.353], [2.349, 7.765, 9.954], [2.509, 8.99, 6.074], [9.184, 9.261, 12.461], [2.26, 10.498, 5.549], [3.361, 1.065, 10.792], [4.19, 7.248, 8.345], [8.236, 1.189, 9.251], [9.948, 6.637, 5.781], [6.011, 10.142, 7.715], [7.526, 5.428, 6.087], [3.878, 7.202, 9.968], [5.747, 3.474, 6.489], [5.141, 9.854, 12.804], [4.978, 2.168, 7.028], [7.788, 0.344, 16.259], [10.269, 3.988, 12.128], [4.911, 2.234, 8.671], [9.001, 5.64, 6.635], [6.925, 8.132, 12.487], [5.216, 6.1, 6.449], [1.629, 1.094, 7.972], [0.481, 2.528, 11.932], [0.963, 3.523, 8.136], [5.334, 8.289, 12.473], [9.483, 7.054, 9.416], [5.851, 0.738, 12.39], [3.165, 1.406, 12.447], [8.402, 7.874, 11.986], [3.962, 5.725, 10.633], [6.142, 5.749, 12.398], [1.993, 2.554, 12.501], [6.573, 4.87, 8.542], [2.074, 9.091, 7.627], [7.408, 0.804, 12.878], [5.92, 0.859, 10.759], [10.029, 1.37, 12.624], [2.602, 0.296, 13.472], [8.832, 0.345, 12.185], [6.244, 4.941, 6.934], [4.938, 7.596, 6.976], [1.471, 7.997, 8.622], [6.199, 8.6, 7.249], [1.042, 6.544, 6.097], [1.518, 5.007, 5.814], [0.704, 3.779, 6.533], [9.839, 9.025, 19.532], [4.661, 8.663, 17.784], [6.324, 6.53, 21.869], [9.824, 4.008, 21.679], [6.141, 3.778, 19.455], [8.074, 5.415, 22.161], [8.07, 9.294, 23.615], [8.147, 10.498, 19.996], [6.324, 4.006, 21.677], [4.512, 3.2, 16.285], [2.824, 6.53, 21.87], [9.602, 7.534, 17.866], [4.573, 5.416, 22.161], [1.072, 0.168, 22.147], [8.077, 6.855, 23.681], [1.042, 2.774, 19.678], [9.823, 1.287, 21.861], [2.346, 10.142, 17.689], [7.1, 7.843, 16.991], [7.946, 2.708, 19.657], [4.544, 5.149, 20.042], [4.571, 9.295, 23.619], [4.574, 6.855, 23.684], [1.329, 5.424, 19.983], [6.321, 9.258, 21.665], [4.572, 4.041, 23.63], [9.824, 6.533, 21.859], [4.571, 1.6, 23.676], [9.824, 9.261, 21.663], [6.324, 8.005, 23.252], [4.615, 6.521, 17.987], [4.534, 2.643, 19.61], [2.824, 9.256, 21.665], [2.618, 10.32, 15.429], [9.708, 3.757, 19.458], [4.488, 10.045, 20.11], [4.714, 1.804, 12.878], [1.072, 5.416, 22.16], [9.824, 8.003, 23.246], [1.074, 4.042, 23.632], [1.073, 1.599, 23.678], [3.421, 4.682, 17.769], [2.824, 8.004, 23.252], [2.822, 1.282, 21.859], [1.158, 6.36, 17.813], [5.862, 9.867, 16.475], [9.823, 2.749, 23.259], [6.323, 2.748, 23.257], [1.017, 7.892, 19.724], [1.016, 1.22, 18.101], [8.072, 4.041, 23.633], [1.094, 10.48, 19.918], [2.822, 4.006, 21.676], [3.009, 7.104, 19.073], [5.944, 7.214, 19.331], [4.572, 0.166, 22.145], [1.068, 6.854, 23.681], [6.323, 1.283, 21.863], [8.04, 1.22, 18.18], [2.888, 3.757, 19.589], [8.073, 1.599, 23.679], [2.822, 9.165, 19.343], [9.771, 10.32, 17.965], [8.052, 5.183, 20.055], [0.831, 0.734, 15.999], [1.072, 9.294, 23.618], [7.785, 6.523, 18.505], [8.073, 0.169, 22.146], [6.326, 0.125, 18.286], [8.135, 8.017, 19.829], [6.279, 9.16, 19.614], [2.823, 2.748, 23.255], [9.094, 6.472, 12.504], [3.502, 3.447, 17.134], [4.416, 6.463, 15.671], [6.29, 8.6, 14.99], [10.323, 6.366, 17.794], [4.39, 7.443, 13.513], [4.417, 0.432, 15.767], [7.17, 6.352, 15.118], [5.914, 3.175, 16.345], [1.607, 6.644, 19.173], [6.524, 3.68, 15.248], [2.992, 8.366, 15.248], [9.774, 2.376, 17.929], [5.684, 5.25, 14.334], [9.531, 5.23, 17.965], [6.243, 5.203, 17.933], [6.563, 2.67, 17.464], [9.6, 9.86, 15.827], [2.565, 2.557, 17.594], [6.885, 7.556, 15.641], [3.913, 7.476, 14.832]]}, "structure_after_r2SCAN": {"cell_angstrom": [10.5, 10.5, 29.0], "elements": "O O Si O Si O O O O O Si Si O O O O O O O Si O O Si O O O O O Si O O O O Si O Si O Si O O Si O O O Si O O O Si O Si Si Si Si Si O O O O O O O O O Si Si Si Si O Si O Si Hf O O O Hf Hf O O O O O O Hf Hf O O O O O O O O O O O O O O O Hf Hf O O Hf Hf O O Hf Hf O O O Hf O O Hf Hf Hf O Hf O O O O O Hf O O Hf Hf O Hf O O O O Hf Hf O O Hf Hf O B O O B O O O B B O O O Sn O O O Sn O B B", "tags": "000100110111100000111011001101010000010101100100101111111100111110000000112212212121222121111221222222112111122221221122112121122211211112121112111111111111111111111", "positions_angstrom": [[3.497, 2.172, 6.414], [4.709, 10.22, 8.741], [0.591, 2.062, 8.776], [7.495, 2.584, 9.435], [2.102, 1.363, 6.424], [1.678, 7.81, 5.316], [0.604, 2.136, 10.392], [4.286, 4.625, 13.158], [9.574, 1.588, 8.432], [8.716, 0.48, 10.603], [6.935, 4.008, 9.873], [9.433, 5.258, 11.474], [5.63, 3.813, 10.814], [1.025, 2.388, 5.758], [9.637, 4.157, 6.507], [4.038, 8.484, 5.968], [7.383, 0.137, 8.383], [5.687, 0.768, 6.574], [4.815, 8.169, 10.824], [4.944, 4.997, 11.71], [10.315, 5.961, 10.305], [10.448, 8.305, 9.049], [4.628, 1.019, 9.731], [8.12, 4.686, 10.738], [1.365, 6.654, 7.696], [8.922, 6.267, 8.127], [8.374, 7.749, 10.34], [2.335, 7.767, 9.963], [2.509, 8.99, 6.074], [9.197, 9.301, 12.518], [2.26, 10.498, 5.549], [3.334, 1.126, 10.724], [4.19, 7.248, 8.345], [8.236, 1.189, 9.251], [9.948, 6.637, 5.781], [6.011, 10.142, 7.715], [7.526, 5.428, 6.087], [3.861, 7.215, 9.938], [5.747, 3.474, 6.489], [5.076, 9.942, 12.705], [4.978, 2.168, 7.028], [7.809, 1.01, 15.799], [10.224, 4.004, 12.157], [4.911, 2.234, 8.671], [9.001, 5.64, 6.635], [6.932, 8.272, 12.365], [5.216, 6.1, 6.449], [1.629, 1.094, 7.972], [0.449, 2.565, 11.938], [0.963, 3.523, 8.136], [5.345, 8.401, 12.328], [9.495, 7.053, 9.4], [5.817, 0.818, 12.331], [3.147, 1.482, 12.344], [8.416, 7.912, 11.959], [3.964, 5.762, 10.644], [6.22, 5.859, 12.267], [1.97, 2.622, 12.484], [6.573, 4.87, 8.542], [2.074, 9.091, 7.627], [7.378, 0.854, 12.85], [5.916, 0.9, 10.719], [9.979, 1.396, 12.738], [2.57, 0.332, 13.324], [8.795, 0.356, 12.175], [6.244, 4.941, 6.934], [4.938, 7.596, 6.976], [1.471, 7.997, 8.622], [6.199, 8.6, 7.249], [1.042, 6.544, 6.097], [1.518, 5.007, 5.814], [0.704, 3.779, 6.533], [9.937, 9.472, 19.234], [4.642, 9.048, 17.521], [6.436, 7.0, 21.621], [9.936, 4.476, 21.431], [6.256, 4.23, 19.294], [8.185, 5.884, 21.913], [8.181, 9.763, 23.367], [8.285, 10.967, 19.749], [6.436, 4.475, 21.43], [4.659, 3.515, 16.144], [2.935, 6.999, 21.623], [9.693, 7.978, 17.612], [4.685, 5.885, 21.913], [1.184, 0.637, 21.899], [8.188, 7.324, 23.433], [1.147, 3.207, 19.467], [9.934, 1.756, 21.613], [2.316, 10.544, 17.421], [7.137, 8.2, 16.773], [8.116, 3.165, 19.503], [4.643, 5.597, 19.764], [4.683, 9.764, 23.371], [4.685, 7.324, 23.436], [1.38, 5.854, 19.716], [6.432, 9.727, 21.418], [4.683, 4.51, 23.382], [9.935, 7.002, 21.611], [4.683, 2.068, 23.428], [9.936, 9.73, 21.416], [6.436, 8.474, 23.004], [4.696, 6.864, 17.809], [4.644, 3.078, 19.424], [2.935, 9.725, 21.417], [2.734, 10.47, 15.258], [9.846, 4.267, 19.253], [4.606, 10.494, 19.803], [4.681, 1.891, 12.811], [1.184, 5.884, 21.912], [9.936, 8.472, 22.998], [1.186, 4.511, 23.384], [1.184, 2.068, 23.43], [3.502, 5.055, 17.538], [2.935, 8.473, 23.004], [2.934, 1.751, 21.612], [1.265, 6.828, 17.553], [5.846, 10.082, 16.256], [9.935, 3.218, 23.011], [6.435, 3.217, 23.01], [1.091, 8.34, 19.475], [1.154, 1.71, 18.005], [8.184, 4.51, 23.386], [1.173, 10.94, 19.657], [2.933, 4.475, 21.428], [3.087, 7.526, 18.875], [6.042, 7.668, 19.098], [4.683, 0.635, 21.898], [1.18, 7.323, 23.434], [6.434, 1.752, 21.615], [8.116, 1.721, 18.11], [3.014, 4.185, 19.392], [8.184, 2.068, 23.432], [2.932, 9.58, 19.106], [9.843, 10.804, 17.549], [8.184, 5.628, 19.808], [1.011, 1.305, 15.539], [1.184, 9.763, 23.37], [7.895, 6.96, 18.272], [8.185, 0.638, 21.898], [6.612, 0.387, 17.903], [8.255, 8.472, 19.586], [6.403, 9.578, 19.402], [2.935, 3.217, 23.008], [9.082, 6.509, 12.5], [3.62, 3.813, 16.932], [4.573, 6.701, 15.587], [6.418, 8.931, 14.751], [10.429, 6.819, 17.535], [4.46, 7.53, 13.408], [4.466, 0.705, 15.5], [7.293, 6.672, 14.926], [6.046, 3.517, 16.225], [1.684, 7.085, 18.927], [6.719, 3.979, 15.156], [3.104, 8.544, 15.125], [9.886, 2.792, 17.66], [5.819, 5.503, 14.215], [9.658, 5.665, 17.713], [6.362, 5.598, 17.743], [6.662, 3.045, 17.386], [9.677, 11.402, 15.523], [2.671, 2.918, 17.376], [6.994, 7.882, 15.414], [4.008, 7.633, 14.713]]}, "run_times": ["melt and quench of 2 cells with the learned potential PET-MAD, 64 runs (165 atoms): 3,891 to 7,274 s each on 4 vCPUs (AMD EPYC).", "r²SCAN relaxation, 127 runs (165 atoms): 132 to 909 s each on 16 vCPUs (AMD EPYC, Intel Xeon).", "HSE06 single point, 4 runs (165 atoms): 714 to 772 s each on 16 vCPUs (Intel Xeon)."]}